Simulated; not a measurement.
{"material": "amorphous SiO₂/largely crystalline HfO₂ with an oxide layer of 50% Al and 50% W", "family": "dipole layers between amorphous silica and largely crystalline hafnia", "design": {"dopant": "Al", "codopant": "W", "share": 50}, "added_cations_1e14_per_cm2": {"Al": 3.63, "W": 3.63}, "method": "Learned potentials made this structure. NEP89 quenched the two films, and PET-MAD relaxed them, and then, with every mass set to 25 u, melted the middle of the stack at 5000 K, held it at 3200 K for 4.5 ps, cooled it to 1400 K in 9 ps and then to 100 K, and relaxed it. r²SCAN at 500 eV (PAW, Γ point, dipole correction) then relaxed it for up to 12 steps, towards 0.12 eV/Å. Atoms tagged 0 stayed where the potentials put them, and those tagged 2 moved as one body. The undoped stacks' and crystalline oxides' values were calculated beforehand in the DFT code, with the same PAW files. A threshold shift is the vacuum step of a blank, which is the same stack with a layer of HfO₂, less this stack's.", "check_against_measurements": "This method missed its check: for six elements, differences between mean shifts were 0.32 V off, where 0.25 was allowed and predicting no change gives 0.44. That supports a large change's direction, and not its size. The other quantities are unchecked. Measured with Al alone, in other stacks: +40 mV for each 10¹⁴/cm² (Suarez-Segovia et al., IEEE Electron Device Letters), and +0.12 V for 0.56 nm of its oxide (Zheng et al., IEEE Transactions on Electron Devices, 2022). No measured shift was compared for W.", "limits": "There is no silicon channel, gate metal or fixed charge, and the layer was put at the interface by hand. The potentials have no explicit long-range electrostatics. PET-MAD's energies favour large dipoles more than r²SCAN's do, so it probably exaggerates differences between layers. The slab's free faces can set its gap. The melt's height is fixed by an assumed volume for each oxide, which the added thickness mostly repeats.", "note": "This is one small glass. Its step scatters from glass to glass by 0.6 to 1.2 V, depending on the layer, so only the mean of many is a prediction. A state's shares are as the DFT code divides it among the atoms, and another division would give other shares.", "zero_of_the_shifts": "The blank only adds HfO₂ to HfO₂, which should shift nothing, yet its vacuum step lies 0.26 ± 0.05 V from that of the stack with no layer, for an unknown cause. So the zero of these shifts is unsure by about that much, and those from the blank were mostly more negative than the measured ones.", "threshold_shift_of_all_cells_V": {"mean": 0.095, "standard_error": 0.073, "cells": 124, "mean_from_the_stack_with_no_layer": 0.362}, "r2SCAN": {"vacuum_step_hafnia_less_silica_eV": -2.293, "slab_gap_eV": 3.205, "highest_filled_state_shares": {"Si": 0.0, "O": 0.97, "Hf": 0.01, "Al": 0.01, "W": 0.01}, "lowest_empty_state_shares": {"Si": 0.0, "O": 0.37, "Hf": 0.07, "Al": 0.01, "W": 0.55}, "threshold_shift_V": 0.361, "largest_force_left_eV_per_angstrom": 0.061, "dopants": {"Al": {"effective_coordination_number": 4.56, "oxygen_bond_angstrom": 1.819, "share_of_its_oxygens_on_Si": 0.17, "share_of_its_oxygens_on_Hf": 0.61}, "W": {"effective_coordination_number": 4.22, "oxygen_bond_angstrom": 1.814, "share_of_its_oxygens_on_Si": 0.05, "share_of_its_oxygens_on_Hf": 0.58}}, "Si_O_Si_bridges": 45, "oxygens_on_one_Si": 6, "O_O_bonds": 0}, "structure_from_the_learned_potentials": {"cell_angstrom": [10.5, 10.5, 30.0], "elements": "Si O O O O Si Si O O O Si O Si O O Si Si O Si Si O O O O O O O Si O O Si O O O O O O O Si O Si Si O O Si O Si O O O O Si O O O O Si O O O Si O O Si O O Si O O Si Si Si O Hf Hf O O O O O O O O Hf O Hf O O O O O Hf O Hf O Hf O O O O O Hf Hf O O Hf Hf O O O O O Hf Hf O O O O Hf Hf O O O O Hf Hf O O O O Hf Hf O O Hf Hf O Hf Hf O O O Hf O Al O O O O O O W O W O O O O W Al Al O O Al O O O W O O", "tags": "00000101101101110010101010110010110000110110010101101101111000011010010022122212111111222121212112212111221211122211112212211211122222211221221111111111111111111111111111", "positions_angstrom": [[2.89, 8.423, 6.003], [7.888, 6.806, 6.351], [8.286, 2.009, 7.33], [9.665, 8.575, 5.855], [4.387, 8.602, 5.428], [7.852, 3.03, 14.865], [6.776, 9.222, 8.885], [4.192, 3.38, 10.005], [0.202, 4.714, 12.677], [8.072, 8.752, 8.021], [9.411, 10.416, 12.409], [0.267, 5.879, 10.356], [1.938, 3.24, 7.07], [7.252, 0.028, 9.686], [8.608, 6.492, 13.578], [9.163, 5.805, 10.141], [1.843, 8.073, 8.544], [3.144, 2.26, 6.591], [8.291, 7.544, 12.423], [1.388, 6.0, 6.545], [6.198, 2.076, 10.784], [4.971, 0.527, 5.838], [9.22, 8.846, 12.671], [1.742, 9.541, 5.646], [8.564, 4.587, 11.052], [8.966, 5.626, 8.54], [8.546, 7.116, 10.858], [9.448, 3.794, 12.172], [0.643, 9.047, 8.003], [0.4, 2.81, 6.766], [0.298, 1.459, 10.396], [2.182, 4.626, 6.307], [4.203, 7.794, 11.686], [7.651, 4.479, 15.755], [7.006, 9.18, 5.593], [5.868, 2.868, 6.282], [1.496, 6.551, 8.076], [10.315, 5.756, 6.248], [2.626, 8.134, 11.641], [6.123, 8.188, 9.938], [8.16, 8.385, 6.426], [6.728, 0.603, 11.112], [8.641, 2.008, 15.877], [10.125, 0.452, 6.375], [8.85, 5.644, 6.916], [1.889, 1.868, 10.549], [0.329, 9.528, 6.465], [2.136, 8.323, 10.101], [4.987, 1.571, 8.342], [10.004, 2.565, 11.27], [1.801, 6.881, 12.251], [9.874, 1.693, 7.347], [10.431, 0.072, 11.14], [5.505, 10.131, 11.62], [2.157, 7.042, 5.568], [6.722, 7.976, 12.494], [5.626, 8.491, 11.456], [2.299, 4.481, 11.163], [7.953, 0.601, 12.134], [5.635, 9.435, 7.758], [4.702, 1.822, 6.749], [6.578, 3.609, 8.644], [3.113, 8.473, 7.62], [1.164, 5.514, 11.652], [9.978, 0.634, 13.719], [1.97, 3.516, 8.655], [2.593, 3.294, 10.121], [10.328, 1.296, 8.832], [8.047, 4.34, 6.452], [5.511, 2.667, 9.446], [7.188, 3.207, 7.174], [5.518, 9.542, 6.144], [3.491, 1.995, 22.744], [10.49, 0.525, 24.138], [0.05, 9.835, 20.399], [6.986, 1.995, 22.749], [5.236, 4.482, 24.514], [5.242, 6.924, 24.565], [6.817, 8.284, 18.99], [5.242, 9.732, 24.511], [5.444, 7.909, 16.92], [4.327, 4.611, 14.852], [10.289, 6.334, 19.711], [3.457, 9.519, 20.385], [8.971, 10.152, 16.956], [10.437, 0.417, 15.604], [10.488, 4.523, 22.557], [10.485, 7.246, 22.752], [10.496, 9.774, 22.553], [8.734, 9.016, 20.903], [1.743, 9.729, 24.508], [6.975, 9.201, 17.229], [3.488, 4.524, 22.559], [5.143, 6.994, 18.756], [10.488, 1.998, 22.751], [6.823, 4.25, 20.258], [1.618, 8.443, 20.927], [3.489, 7.244, 22.755], [8.736, 4.482, 24.513], [3.555, 2.695, 18.996], [6.993, 7.242, 22.746], [10.11, 8.003, 16.986], [0.123, 4.615, 20.438], [1.242, 6.556, 17.594], [1.743, 1.671, 24.561], [3.491, 0.525, 24.136], [3.505, 4.265, 20.441], [8.735, 6.927, 24.572], [9.383, 3.903, 17.748], [5.083, 5.561, 20.236], [4.358, 5.678, 17.435], [3.495, 9.769, 22.554], [6.989, 5.776, 24.141], [8.737, 3.112, 23.04], [5.295, 3.159, 20.951], [3.328, 7.968, 19.096], [0.389, 1.541, 17.284], [1.097, 3.925, 18.646], [6.988, 0.527, 24.14], [8.738, 8.362, 23.037], [7.158, 2.942, 18.51], [1.736, 4.479, 24.513], [8.743, 9.735, 24.505], [7.034, 5.54, 18.628], [8.814, 1.587, 18.007], [1.738, 8.36, 23.037], [8.754, 3.758, 20.806], [7.57, 0.268, 18.913], [1.928, 0.393, 20.27], [5.236, 1.676, 24.567], [5.238, 3.114, 23.039], [5.242, 8.36, 23.038], [1.732, 6.921, 24.567], [6.989, 9.772, 22.556], [10.484, 5.775, 24.143], [6.878, 9.706, 20.412], [1.697, 3.169, 20.916], [1.74, 3.113, 23.037], [3.486, 5.774, 24.144], [10.082, 1.21, 19.634], [8.737, 1.675, 24.566], [6.99, 4.52, 22.558], [1.531, 1.874, 18.944], [5.219, 8.56, 20.952], [1.474, 7.201, 19.44], [0.455, 9.001, 15.646], [0.359, 8.73, 18.751], [3.866, 1.877, 13.598], [9.693, 6.012, 16.206], [4.906, 0.31, 19.618], [3.431, 7.226, 14.993], [0.448, 4.918, 17.127], [2.873, 0.509, 17.775], [4.43, 1.305, 17.907], [4.43, 9.86, 14.627], [5.676, 0.272, 17.068], [6.388, 2.54, 14.507], [2.165, 5.726, 20.27], [3.2, 0.197, 13.819], [8.029, 6.316, 15.209], [4.74, 2.921, 14.789], [1.96, 0.548, 15.021], [8.149, 7.828, 16.282], [7.691, 4.358, 17.539], [4.399, 2.419, 16.48], [2.486, 9.553, 12.48], [6.265, 6.514, 14.912], [4.648, 6.234, 15.659], [1.297, 4.146, 15.884], [8.667, 3.362, 13.507]]}, "structure_after_r2SCAN": {"cell_angstrom": [10.5, 10.5, 30.0], "elements": "Si O O O O Si Si O O O Si O Si O O Si Si O Si Si O O O O O O O Si O O Si O O O O O O O Si O Si Si O O Si O Si O O O O Si O O O O Si O O O Si O O Si O O Si O O Si Si Si O Hf Hf O O O O O O O O Hf O Hf O O O O O Hf O Hf O Hf O O O O O Hf Hf O O Hf Hf O O O O O Hf Hf O O O O Hf Hf O O O O Hf Hf O O O O Hf Hf O O Hf Hf O Hf Hf O O O Hf O Al O O O O O O W O W O O O O W Al Al O O Al O O O W O O", "tags": "00000101101101110010101010110010110000110110010101101101111000011010010022122212111111222121212112212111221211122211112212211211122222211221221111111111111111111111111111", "positions_angstrom": [[2.89, 8.423, 6.003], [7.888, 6.806, 6.351], [8.286, 2.009, 7.33], [9.665, 8.575, 5.855], [4.387, 8.602, 5.428], [7.802, 2.772, 14.727], [6.776, 9.222, 8.885], [4.199, 3.359, 10.007], [0.193, 4.62, 12.681], [8.072, 8.752, 8.021], [9.421, 10.331, 12.322], [0.268, 5.82, 10.377], [1.938, 3.24, 7.07], [7.242, 0.028, 9.681], [8.619, 6.352, 13.45], [9.169, 5.759, 10.13], [1.843, 8.073, 8.544], [3.144, 2.26, 6.591], [8.287, 7.476, 12.372], [1.388, 6.0, 6.545], [6.196, 2.057, 10.793], [4.971, 0.527, 5.838], [9.225, 8.77, 12.647], [1.742, 9.541, 5.646], [8.579, 4.521, 11.02], [8.966, 5.626, 8.54], [8.53, 7.074, 10.81], [9.454, 3.709, 12.131], [0.643, 9.047, 8.003], [0.4, 2.81, 6.766], [0.325, 1.395, 10.369], [2.182, 4.626, 6.307], [4.217, 7.738, 11.679], [7.589, 4.199, 15.636], [7.006, 9.18, 5.593], [5.868, 2.868, 6.282], [1.496, 6.551, 8.076], [10.315, 5.756, 6.248], [2.632, 8.015, 11.618], [6.132, 8.175, 9.932], [8.16, 8.385, 6.426], [6.718, 0.578, 11.112], [8.577, 1.748, 15.742], [10.125, 0.452, 6.375], [8.85, 5.644, 6.916], [1.921, 1.784, 10.505], [0.329, 9.528, 6.465], [2.14, 8.252, 10.1], [4.987, 1.571, 8.342], [10.037, 2.492, 11.247], [1.828, 6.771, 12.253], [9.874, 1.693, 7.347], [10.429, -0.018, 11.054], [5.5, 10.096, 11.62], [2.157, 7.042, 5.568], [6.732, 7.939, 12.484], [5.631, 8.457, 11.446], [2.284, 4.383, 11.175], [7.962, 0.529, 12.114], [5.635, 9.435, 7.758], [4.702, 1.822, 6.749], [6.578, 3.609, 8.644], [3.113, 8.473, 7.62], [1.16, 5.419, 11.66], [10.054, 0.561, 13.597], [1.97, 3.516, 8.655], [2.602, 3.232, 10.105], [10.328, 1.296, 8.832], [8.047, 4.34, 6.452], [5.521, 2.657, 9.447], [7.188, 3.207, 7.174], [5.518, 9.542, 6.144], [3.414, 1.528, 22.474], [10.413, 0.058, 23.867], [-0.026, 9.412, 20.146], [6.909, 1.528, 22.478], [5.158, 4.015, 24.244], [5.164, 6.457, 24.295], [6.801, 7.92, 18.741], [5.165, 9.265, 24.24], [5.421, 7.548, 16.712], [4.282, 4.347, 14.687], [10.24, 5.882, 19.39], [3.396, 9.087, 20.123], [8.923, 9.836, 16.732], [10.436, 0.108, 15.439], [10.41, 4.056, 22.287], [10.408, 6.779, 22.482], [10.418, 9.307, 22.283], [8.667, 8.58, 20.644], [1.666, 9.262, 24.238], [6.96, 8.861, 17.0], [3.411, 4.057, 22.288], [5.136, 6.608, 18.566], [10.411, 1.531, 22.481], [6.728, 3.834, 20.044], [1.536, 8.001, 20.666], [3.412, 6.777, 22.484], [8.659, 4.016, 24.242], [3.523, 2.28, 18.769], [6.916, 6.775, 22.475], [10.114, 7.632, 16.719], [0.016, 4.156, 20.125], [1.277, 6.186, 17.334], [1.666, 1.204, 24.29], [3.414, 0.058, 23.865], [3.415, 3.868, 20.181], [8.657, 6.46, 24.302], [9.37, 3.594, 17.709], [4.987, 5.145, 20.018], [4.328, 5.344, 17.229], [3.418, 9.302, 22.283], [6.912, 5.309, 23.871], [8.66, 2.646, 22.769], [5.215, 2.726, 20.695], [3.259, 7.528, 18.866], [0.333, 1.215, 17.104], [1.15, 3.531, 18.366], [6.91, 0.06, 23.869], [8.661, 7.895, 22.766], [7.089, 2.599, 18.279], [1.659, 4.012, 24.243], [8.665, 9.268, 24.234], [6.978, 5.197, 18.48], [8.755, 1.249, 17.824], [1.661, 7.893, 22.766], [8.665, 3.29, 20.57], [7.528, -0.08, 18.725], [1.869, -0.055, 20.027], [5.159, 1.209, 24.297], [5.16, 2.648, 22.769], [5.164, 7.894, 22.768], [1.655, 6.454, 24.296], [6.912, 9.305, 22.286], [10.407, 5.308, 23.872], [6.809, 9.305, 20.164], [1.611, 2.72, 20.636], [1.662, 2.646, 22.767], [3.408, 5.307, 23.874], [10.044, 0.808, 19.423], [8.659, 1.208, 24.296], [6.913, 4.053, 22.287], [1.506, 1.453, 18.737], [5.162, 8.095, 20.671], [1.432, 6.781, 19.197], [0.426, 8.683, 15.401], [0.308, 8.323, 18.495], [3.795, 1.694, 13.414], [9.645, 5.632, 16.033], [4.848, -0.131, 19.378], [3.402, 6.973, 14.816], [0.445, 4.566, 16.921], [2.852, 0.097, 17.538], [4.397, 0.925, 17.664], [4.444, 9.681, 14.492], [5.677, -0.064, 16.84], [6.353, 2.279, 14.323], [2.065, 5.304, 20.065], [3.179, 0.021, 13.74], [7.977, 6.002, 15.023], [4.706, 2.673, 14.607], [1.965, 0.328, 14.985], [8.135, 7.482, 16.093], [7.692, 4.048, 17.395], [4.333, 2.052, 16.252], [2.417, 9.434, 12.427], [6.234, 6.213, 14.674], [4.627, 5.98, 15.467], [1.204, 3.798, 15.62], [8.643, 3.219, 13.427]]}, "run_times": ["melt and quench of 2 cells with the learned potential PET-MAD, 64 runs (170 atoms): 2,884 to 5,459 s each on 4 vCPUs (AMD EPYC).", "r²SCAN relaxation, 127 runs (170 atoms): 126 to 1,342 s each on 16 vCPUs (AMD EPYC, Intel Xeon).", "HSE06 single point, 4 runs (170 atoms): 478 to 1,537 s each on 16 vCPUs (AMD EPYC, Intel Xeon)."]}